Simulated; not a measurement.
{"formula": "Zr3N2", "space_group": "Immm", "property": "relaxed structure and formation energy", "method": {"name": "r²SCAN", "program": "dft", "known_error": "On compounds other than oxides and halides in our tests, it missed measured formation enthalpies by 0.06 eV per atom and volumes by 1.6% on average. Its competing phases and elements may have used any of our builds. Put on one zero, their energies agreed within 0.13 meV per atom in nine of ten, but about one magnetic run in fifty ended in another state."}, "notes": ["A learned potential took the relaxation's first steps, and DFT finished it. No distortion of lower symmetry was looked for, except any that an order of spins or orbitals brings, so the crystal may be unstable against one.", "The hull is built from a list of measured and predicted phases of these elements, in the same method. Most of those were relaxed by a learned potential and then loosely by DFT, which in a few left the potential's cell as it was.", "In our tests the cohesive energies of 22 transition metals missed by 0.4 eV per atom on average, and a compound carries its elements' errors in proportion.", "The states at the Fermi level are averaged over about 0.1 eV.", "A label such as Zr1 counts that element's sites, in the structure's order.", "The formation energy is relative to ω-Zr (lower in r²SCAN than its usual form) and N₂ molecules."], "structure": {"cell": {"a": 3.277, "b": 4.512, "c": 9.909}, "sites": [["Zr", "2a", 0, 0, 0], ["Zr", "4i", 0, 0, 0.3195], ["N", "4j", 0.5, 0, 0.1632]], "relaxed_in": "r²SCAN", "before_relaxation": {"source": "a calculated one from the Open Quantum Materials Database", "space_group": "Immm", "cell": {"a": 3.287, "b": 4.534, "c": 9.904}, "sites": [["Zr", "2a", 0, 0, 0], ["Zr", "4i", 0, 0, 0.3192], ["N", "4j", 0.5, 0, 0.1631]]}}, "values": {"formation_energy_eV_per_atom": -1.6, "energy_above_hull_meV_per_atom": 9, "cohesive_energy_eV_per_atom": 6.93, "band_gap_eV": 0.0, "states_at_fermi_level_per_eV_per_atom": 0.39, "unenhanced_sommerfeld_coefficient_mJ_per_K2_per_mol_of_atoms": 0.92, "density_g_per_cm3": 6.84, "volume_Å3_per_atom": 14.65, "magnetic_order": "none", "dimensions_of_bonding": 3, "is_polar": false, "nearest_neighbours_Å": {"Zr–N": 2.25}, "neighbours": {"Zr1": "4 N at 2.30 Å and 12 Zr (2 at 3.17, 2 at 3.28 and 8 at 3.31 Å)", "Zr2": "4 N (2 at 2.25 and 2 at 2.26 Å) and 12 Zr at 3.11 to 3.58 Å", "N": "6 Zr (2 at 2.25, 2 at 2.26 and 2 at 2.30 Å)"}, "lowest_mixture_of_other_formulas": [{"formula": "Zr2N", "space_group": "P4_2/mnm", "share_of_atoms": 0.6, "formation_energy_eV_per_atom": -1.38, "structure_is_from": "the Materials Project"}, {"formula": "ZrN", "space_group": "P6_3/mmc", "share_of_atoms": 0.4, "formation_energy_eV_per_atom": -1.953, "structure_is_from": "our own calculations"}], "energy_above_that_mixture_meV_per_atom": 9}, "notes_on_the_results": {"notes": ["Through its 4 N, Zr1 shares edges with 4 Zr, and corners with 12 Zr (Zr–N–Zr 93 to 179°). Through its 4 N, Zr2 shares edges with 5 Zr, and corners with 10 Zr (Zr–N–Zr 93 to 179°).", "The ZrN in the mixture lies 16 meV per atom below a measured form, which is in space group Fm-3m (COD 1538058).", "Another structure of this formula, one built by analogy with a form of Hf₃N₂, in space group R-3m, lies 6 meV per atom above the crystal.", "No lower state came from starting with parallel spins."]}, "run_times": {"relaxation_and_ground_state": ["The learned potential PET-MAD, first guess at the structure, which DFT may not use (5 atoms): 11 s on 4 vCPUs (AMD EPYC).", "r²SCAN single point, 5 runs (5 atoms): from 4 s (480 k-points, light settings) to 8 s (480 k-points, spin-polarised, light settings) on 4 vCPUs (AMD EPYC), summing to 31 s.", "r²SCAN relaxation (5 atoms, 480 k-points, 5 steps): 9 s on 4 vCPUs (AMD EPYC).", "r²SCAN relaxation (5 atoms, 1,125 k-points, 5 steps): 8 s on 16 vCPUs (AMD EPYC).", "r²SCAN single point with band energies (5 atoms, 576 k-points, bands at 478 k-points): 15 s on 4 vCPUs (AMD EPYC).", "Together these used 6.5 vCPU-minutes."]}}